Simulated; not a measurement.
{"formula": "ZnP2O6", "space_group": "C2/c", "property": "effective masses", "method": {"name": "r²SCAN without spin–orbit coupling or phonons, as the bare bands' conductivity masses, averaged over each edge's carriers at 300 K", "program": "The DFT code and BoltzTraP2 26.3.1", "known_error": "We have no test on bands as narrow as its holes', whose masses depend strongly on the functional, and whose real carriers often hop as small polarons, while in our tests the electrons' masses of 12 semiconductors were 8% off HSE06's."}, "notes": ["A carrier's mass is the harmonic mean over directions.", "The distance to the next band is the least at one k-point, among the states within 0.1 eV of the edge.", "Coordinates of k are in the reciprocal axes of the conventional cell.", "The remaining notes are on the crystal's structure and ground state.", "The gap in r²SCAN is typically 20 to 30% too narrow, by our tests."], "caution": "The crystal's structure or ground state is in some doubt; see the notes after the results.", "structure": {"cell": {"a": 9.752, "b": 8.875, "c": 4.982, "beta": 108.44}, "sites": [["Zn", "4e", 0, 0.1171, 0.25], ["P", "8f", 0.2132, 0.4102, 0.2411], ["O", "8f", 0.1496, 0.2571, 0.1912], ["O", "8f", 0.125, 0.0733, 0.6577], ["O", "8f", 0.148, 0.494, 0.4585]], "relaxed_in": "r²SCAN", "starting_structure": "a calculated one from the Alexandria database"}, "values": {"electron_mass_mₑ": 0.48, "electron_masses_by_direction_mₑ": {"at 8° from c": 0.49, "across that direction": 0.47}, "electron_density_of_states_mass_mₑ": 0.47, "effective_density_of_conduction_states_at_300_K_per_cm3": 8.2e+18, "conduction_bottom_at": "Γ", "distance_to_the_next_conduction_band_eV": 1.82, "hole_mass_mₑ": 4.7, "hole_masses_by_direction_mₑ": {"at 14° from c": 3.8, "along b": 4.7, "at 14° from the normal to the bc plane": 6.2}, "hole_density_of_states_mass_mₑ": 7.7, "effective_density_of_valence_states_at_300_K_per_cm3": 5.3e+20, "valence_top_at": "near k = (0.63, 0, −0.05)", "distance_to_the_next_valence_band_eV": 0.0}, "ground_state": {"method": "r²SCAN", "program": "dft", "energy_above_hull_meV_per_atom": 0, "magnetic_order": "none"}, "notes_on_the_results": {"notes": ["The remaining notes are on the crystal's structure and ground state.", "The crystal's relaxation moved far from the starting structure."]}, "run_times": {"this_property": ["r²SCAN single point with band energies, 5 runs (18 atoms, 48 k-points): from 9 s (bands at 84 k-points) to 15 s (bands at 320 k-points) on 16 vCPUs (AMD EPYC), summing to 58 s.", "r²SCAN single point with band energies (18 atoms, 48 k-points, bands at 1 k-point): 7 s on 4 vCPUs (AMD EPYC).", "BoltzTraP2, band interpolation and Boltzmann transport (18 atoms, 6 bands, 602 irreducible k-points): 10 s on 4 vCPUs (AMD EPYC).", "Together these used 17 vCPU-minutes."]}}